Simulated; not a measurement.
{"series": "Loss of hmds from Sb(hmds)Z2 as a radical, in the gas", "what_changes": "the ligand Z, which stays", "about": "These values are gathered from the members' own records, and the series may have further members that aren't given here. A pair of members is compared in the methods that have both. The methods disagree on it if two put it in opposite orders, each by more than any stated margin, and it's otherwise too close to tell if one is within that margin. Signs are counted likewise. A percentage is null where the mean size is within the margin. Agreement between methods doesn't show that they're right.", "quantities": [{"quantity": "the reaction's enthalpy at 298 K, in kJ/mol", "methods_and_checks": ["Single points, in Gaussian bases, on PBE0-D3(BJ) structures, with shared vibrational and spin–orbit terms. CCSD(T) is in a triple-zeta basis, with MP2's correction to quadruple zeta. A member may never have been made. The check that follows covers only the members that are marked as within it. On 36 measured main-group bond enthalpies (nearly all to H, halogens or alkyls, and none of them to Ga or In), ωB97M-V is off by a mean of 10 kJ/mol (3.1%), and passes the marks that were set beforehand."], "members": [{"member": "SbMe2(hmds) (Z = Me)", "ωB97M-V": 287.3, "PBE0-D3(BJ)": 277.5, "r²SCAN-D4": 258.9, "ωB97M(2)": 297.2, "CCSD(T)": 294.4}, {"member": "SbCl2(hmds) (Z = Cl)", "ωB97M-V": 305.8, "PBE0-D3(BJ)": 299.1, "r²SCAN-D4": 282.1, "ωB97M(2)": 318.4, "CCSD(T)": 315.2}], "agreement": {"margin": 4.0, "all methods": {"on_each_member's_sign": {"agree": 2, "disagree": 0}, "on_each_pair's_order": {"agree": 1, "disagree": 0}}, "PBE0-D3(BJ) against ωB97M-V": {"on_each_member's_sign": {"agree": 2, "disagree": 0}, "on_each_pair's_order": {"agree": 1, "disagree": 0}, "mean_difference": -8.25, "mean_absolute_difference_as_percent_of_the_mean_size": 2.8, "mean_absolute_difference_in_changes_between_members_as_percent_of_their_mean_size": 16.8}, "r²SCAN-D4 against ωB97M-V": {"on_each_member's_sign": {"agree": 2, "disagree": 0}, "on_each_pair's_order": {"agree": 1, "disagree": 0}, "mean_difference": -26.1, "mean_absolute_difference_as_percent_of_the_mean_size": 8.8, "mean_absolute_difference_in_changes_between_members_as_percent_of_their_mean_size": 25.4}, "ωB97M(2) against ωB97M-V": {"on_each_member's_sign": {"agree": 2, "disagree": 0}, "on_each_pair's_order": {"agree": 1, "disagree": 0}, "mean_difference": 11.2, "mean_absolute_difference_as_percent_of_the_mean_size": 3.8, "mean_absolute_difference_in_changes_between_members_as_percent_of_their_mean_size": 14.6}, "CCSD(T) against ωB97M-V": {"on_each_member's_sign": {"agree": 2, "disagree": 0}, "on_each_pair's_order": {"agree": 1, "disagree": 0}, "mean_difference": 8.25, "mean_absolute_difference_as_percent_of_the_mean_size": 2.8, "mean_absolute_difference_in_changes_between_members_as_percent_of_their_mean_size": 12.4}}}, {"quantity": "the length of the bond that breaks, in Å", "methods_and_checks": ["Relaxed in PBE0-D3(BJ), in the DFT code. On 33 measured gas-phase bond lengths, PBE0-D3(BJ) is off by a mean of 0.009 Å (0.5%), and passes the marks that were set beforehand."], "members": [{"member": "SbMe2(hmds) (Z = Me)", "PBE0-D3(BJ)": 2.059}, {"member": "SbCl2(hmds) (Z = Cl)", "PBE0-D3(BJ)": 2.002}]}]}